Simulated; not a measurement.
{"material": "F-43m NiMnSb(100) on I4₁md NbP(001)", "family": "joints between two conductors", "design": {"substrate": "NbP", "film": "NiMnSb", "fit": 1}, "method": "One abrupt interface between two stoichiometric slabs in vacuum, at 0 K, with the film strained to the substrate. Indices are on the axes of each space group's standard setting. Each crystal was relaxed beforehand in r²SCAN+rVV10 in VASP. The learned potential PET-MAD ranked its faces and endings, and with D3 chose the arrangement, and but for magnetic metals and some other magnets set the film's thinning and inner displacements and each slab's far face, which DFT holds as they are. On earlier builds of our DFT code (PAW, 480 eV, dipole correction), r²SCAN+rVV10 first relaxed up to 6 Å on each side of the interface, and the same atoms of each slab alone, for up to three pairs of endings. The reported pair is the one that then had the highest work of separation less the cost of its two cuts, which is the potential's less what the bare slabs gain in DFT. The (001) of NbP is cut with its metal outermost. Wherever its bare slab's outer plane isn't yet wholly of P, the method starts that slab again with its outer bilayer slid and turned over, so that each Nb lies over an atom of P in the next bilayer, and each P over one of Nb. The film is then joined to the substrate again. PET-MAD, with D3, tries 48 placings of the two relaxed slabs as rigid bodies, and r²SCAN+rVV10 relaxes the best. That cell ends 0.31 J/m² below the first, so it's reported, and its positions from the learned potential are that placing's. In the reported joined cell, NbP's outer plane is wholly of P. The other bare slab is the search's own, and may not be its lowest.", "check_against_measurements": {"summary": "The works were compared with published values for 30 pairs. The 6 pairs of solid elements, whose values rest on estimated surface energies, were 0.27 J/m² off (root mean square), but the 24 of a metal on a carbide, nitride or boride, mostly measured as liquid drops and then raised by 28% (the median by which the solid metals' calculated surface energies exceed their liquids' measured surface tensions), were 1.3 J/m² too high on average, and their differences hardly beat predicting none (1.15 against 1.26 J/m²). The work functions of 41 faces, nearly all of elements, were 0.31 eV off, and 0.11 eV too low on average. Works between other compounds, and the distance, are unchecked. About a fifth of the library was added after this comparison: most of its magnets, ordered alloys and semimetals, every crystal of over 24 atoms, and those with Pr, Nd or a noble gas.", "properties": {"work of separation": {"bar": "missed, with an error in a change of 1.18 J/m², against a bar of 0.45 and 1.44 for predicting no change", "least_change_taken_as_resolved": "1.45 J/m²"}, "contact potential": {"bar": "missed, with an error in a change of 0.41 eV, against a bar of 0.30 and 0.82 for predicting no change", "least_change_taken_as_resolved": "0.45 eV"}}}, "warnings": ["r²SCAN often makes a magnetic metal's moments too large, as it may NiMnSb's.", "Nothing tests how far the two crystals would react in time, or whether this interface could be grown. Other faces, endings or oxygen contents can give very different values."], "caution": "Some of these results are doubtful; see the notes after them.", "substrate": {"formula": "NbP", "space_group": "I4_1md", "lattice_lengths_A": [3.334, 3.334, 11.399], "face": "(001)", "cells_in_the_ending": 1, "outer_planes_before_relaxing": "Nb, P at 0.9 Å, Nb at 2.8 Å", "on_the_relaxed_bare_face": "each element's outermost atom lies at a depth of 0.0 Å for P and 0.9 Å for Nb", "bare_work_function_eV": 4.58}, "film": {"formula": "NiMnSb", "space_group": "F-43m", "lattice_lengths_A": [5.867, 5.867, 5.867], "face": "(100)", "cells_in_the_ending": 1, "outer_planes_before_relaxing": "Ni, MnSb at 1.5 Å, Ni at 2.9 Å", "on_the_relaxed_bare_face": "each element's outermost atom lies at a depth of 0.0 Å for Ni, 1.2 Å for Sb and 1.3 Å for Mn", "note": "The lattice lengths are the unstrained crystal's, and the bare levels the strained film's.", "bare_work_function_eV": 3.98}, "fit": "5 cells of NiMnSb(100) on 8 of NbP(001), in 88.9 Å² and 140 atoms; the film is strained by +1.7% and +1.7% in the plane and −1.8% along its normal", "values": {"work_of_separation_J_per_m2": 2.52, "shortest_distance_across_A": 2.11, "contact_potential_eV": -0.59}, "standard_errors": {}, "definitions": {"work_of_separation_J_per_m2": "The energy to part the interface into two relaxed slabs, with the film still strained.", "shortest_distance_across_A": "The shortest distance between an atom of the substrate and one of the film.", "contact_potential_eV": "The film's work function less the substrate's, on the bare faces that join."}, "search": ["the learned potential PET-MAD, with D3's dispersion, relaxed 32 placings of 2 pairs of endings, and has a work of separation of 3.65 J/m² for the first joined cell, against its own bare slabs", "NbP ends, before relaxing and in one cell of its face, in Nb, P at 0.9 Å, Nb at 2.8 Å", "NiMnSb ends, before relaxing and in one cell of its face, in Ni, MnSb at 1.5 Å, Ni at 2.9 Å", "the potential has no spin, and was given Ti in place of Mn", "in the search, magnetic NiMnSb kept its bulk's structure throughout"], "other_endings": ["ranked 1.01 J/m² behind, before the first pair was started again, was the pair with NiMnSb ending in MnSb, Ni at 1.5 Å, MnSb at 2.9 Å", "only the first pair of endings was started again, so the others' values aren't given"], "bonding": "shortest distance across 2.11 Å (Ni–P, the film's atom first); contacts within 1.17 times their covalent radii and 0.7 Å of both atoms' shortest: Ni–P 11.2 per nm² at 2.11–2.54 Å, Ni–Nb 5.6 per nm² at 2.52–2.79 Å, Mn–P 3.4 per nm² at 2.77–2.88 Å", "magnetism": ["bulk NiMnSb is ferromagnetic, with 3.9 µB on Mn and 4.0 µB for each formula unit, which came lowest from 9 collinear starts in VASP's r²SCAN before it was relaxed, by 77 meV for each magnetic atom; longer and non-collinear orders weren't tried, and the real crystal's may differ", "in our DFT code, by Hirshfeld's partition and not in VASP's spheres, its magnetic atoms nearest the interface have 3.9 to 4.2 µB on Mn, against 4.0 µB on Mn at the bare face; inside the slab they have 3.9 µB on Mn", "with spins started as in the bulk, the joined cell has 83.3 µB, and its parts 85.2"], "moments_of_the_structures_atoms_bohr_magnetons": [0.0, 0.0, -0.0, 0.0, -0.0, 0.0, 0.0, 0.01, -0.01, -0.08, 0.0, -0.0, -0.0, 0.0, 0.0, 0.0, -0.0, 0.01, 0.0, 0.02, -0.0, -0.0, -0.0, 0.0, 0.0, -0.01, -0.0, 0.01, 0.0, -0.08, 0.0, -0.0, -0.0, 0.0, -0.0, -0.01, -0.0, -0.02, 0.0, -0.04, -0.0, -0.0, 0.0, 0.0, 0.0, 0.0, -0.0, -0.0, -0.01, -0.06, -0.0, 0.0, -0.0, 0.0, 0.0, 0.0, 0.0, 0.01, -0.0, 0.02, -0.0, -0.0, -0.0, -0.0, -0.0, 0.01, 0.0, -0.01, -0.0, 0.0, -0.0, -0.0, -0.0, -0.0, 0.0, 0.0, 0.0, -0.0, 0.0, 0.0, 4.31, -0.14, 0.15, 3.92, -0.05, 0.25, 3.87, -0.06, 0.17, 4.22, -0.04, 0.14, 4.31, -0.14, 0.14, 3.91, -0.05, 0.23, 3.9, -0.04, 0.2, 3.92, -0.03, 0.12, 4.31, -0.14, 0.14, 3.92, -0.06, 0.23, 3.98, -0.05, 0.21, 4.22, -0.02, 0.12, 4.31, -0.13, 0.15, 3.9, -0.06, 0.23, 3.95, -0.05, 0.24, 3.96, -0.0, 0.16, 4.31, -0.14, 0.15, 3.91, -0.05, 0.24, 3.91, -0.05, 0.26, 3.92, -0.02, 0.31], "structure": {"cell_A": [[6.669, 6.669, 0.0], [-6.669, 6.669, 0.0], [0.0, 0.0, 38.4]], "symbols": "P Nb P Nb P Nb P Nb P Nb P Nb P Nb P Nb P Nb P Nb P Nb P Nb P Nb P Nb P Nb P Nb P Nb P Nb P Nb P Nb P Nb P Nb P Nb P Nb P Nb P Nb P Nb P Nb P Nb P Nb P Nb P Nb P Nb P Nb P Nb P Nb P Nb P Nb P Nb P Nb Mn Sb Ni Mn Sb Ni Mn Sb Ni Mn Sb Ni Mn Sb Ni Mn Sb Ni Mn Sb Ni Mn Sb Ni Mn Sb Ni Mn Sb Ni Mn Sb Ni Mn Sb Ni Mn Sb Ni Mn Sb Ni Mn Sb Ni Mn Sb Ni Mn Sb Ni Mn Sb Ni Mn Sb Ni Mn Sb Ni", "substrate_atoms": 80, "positions_from_the_learned_potential_A": [[-1.67, 4.99, 7.28], [0.0, 6.66, 8.16], [-3.33, 4.99, 10.1], [-1.67, 6.66, 11.07], [-3.33, 3.33, 12.96], [-1.67, 5.0, 13.9], [-1.67, 3.33, 15.79], [0.0, 5.0, 16.68], [3.33, 5.0, 19.38], [1.67, 6.67, 18.51], [-1.67, 8.33, 7.28], [0.0, 9.99, 8.16], [-3.33, 8.33, 10.1], [-1.67, 10.0, 11.07], [-3.33, 6.67, 12.96], [-1.67, 8.34, 13.9], [-1.67, 6.67, 15.79], [-0.0, 8.34, 16.67], [0.0, 11.67, 19.38], [1.67, 10.0, 18.51], [-5.0, 8.33, 7.28], [-3.33, 9.99, 8.16], [0.0, 1.66, 10.1], [1.67, 3.33, 11.07], [0.0, 0.0, 12.96], [1.67, 1.67, 13.9], [-5.0, 6.67, 15.79], [-3.33, 8.34, 16.68], [0.0, 8.34, 19.38], [1.67, 3.34, 18.51], [1.67, 4.99, 7.28], [3.34, 6.66, 8.16], [0.0, 4.99, 10.1], [1.67, 6.66, 11.07], [-0.0, 3.33, 12.96], [1.67, 5.0, 13.9], [1.67, 3.33, 15.79], [3.33, 5.0, 16.68], [-3.33, 5.0, 19.38], [5.0, 6.67, 18.51], [1.67, 8.33, 7.28], [3.34, 9.99, 8.16], [0.0, 8.33, 10.1], [1.67, 10.0, 11.07], [-0.0, 6.67, 12.96], [1.67, 8.34, 13.9], [1.67, 6.67, 15.79], [3.33, 8.34, 16.68], [-3.33, 8.34, 19.38], [-5.0, 6.67, 18.51], [1.67, 11.66, 7.28], [-3.33, 6.66, 8.16], [0.0, 11.66, 10.1], [-5.0, 6.66, 11.07], [0.0, 10.0, 12.96], [-5.0, 5.0, 13.9], [1.67, 10.0, 15.79], [-3.33, 5.0, 16.67], [0.0, 1.67, 19.38], [-1.67, 6.67, 18.51], [-1.67, 11.66, 7.28], [0.0, 13.33, 8.16], [3.34, 4.99, 10.1], [5.0, 6.66, 11.07], [3.33, 3.33, 12.96], [-1.67, 11.67, 13.9], [-1.67, 10.0, 15.79], [0.0, 11.67, 16.68], [0.0, 5.0, 19.38], [-1.67, 10.0, 18.51], [5.0, 8.33, 7.28], [0.0, 3.33, 8.16], [3.34, 8.33, 10.1], [-1.67, 3.33, 11.07], [3.33, 6.67, 12.96], [-1.67, 1.67, 13.9], [5.0, 6.67, 15.79], [-0.0, 1.67, 16.68], [3.33, 8.34, 19.38], [-1.67, 3.33, 18.51], [1.01, 1.32, 31.12], [-4.33, 5.32, 31.12], [-3.66, 7.32, 29.68], [-4.33, 5.32, 28.24], [1.01, 1.32, 28.24], [0.34, 12.66, 26.8], [1.01, 1.32, 25.32], [-4.33, 5.32, 25.38], [-3.66, 7.32, 23.91], [-4.33, 5.32, 22.5], [1.01, 1.32, 22.4], [0.34, 12.66, 21.18], [-1.66, 6.66, 31.12], [-0.33, 3.99, 31.12], [0.34, 5.99, 29.68], [-0.33, 3.99, 28.24], [-1.66, 6.66, 28.24], [-2.33, 4.65, 26.8], [-1.66, 6.66, 25.32], [-0.33, 3.99, 25.38], [0.34, 5.99, 23.91], [-0.33, 3.99, 22.5], [-1.66, 6.66, 22.4], [-2.33, 4.66, 21.18], [-0.33, 10.66, 31.12], [1.01, 7.99, 31.12], [1.67, 9.99, 29.68], [1.01, 7.99, 28.24], [-0.33, 10.66, 28.24], [-1.0, 8.66, 26.8], [-0.33, 10.66, 25.32], [1.01, 7.99, 25.38], [1.67, 9.99, 23.91], [1.01, 7.99, 22.5], [-0.33, 10.66, 22.4], [-0.99, 8.66, 21.18], [3.67, 9.32, 31.12], [5.01, 6.66, 31.12], [-1.0, 1.99, 29.68], [5.01, 6.66, 28.24], [3.67, 9.32, 28.24], [3.01, 7.32, 26.8], [3.67, 9.32, 25.32], [5.01, 6.66, 25.38], [-1.0, 1.99, 23.91], [5.01, 6.66, 22.5], [3.67, 9.32, 22.4], [3.01, 7.32, 21.18], [2.34, 5.32, 31.12], [-3.0, 9.32, 31.12], [4.34, 4.65, 29.68], [-3.0, 9.32, 28.24], [2.34, 5.32, 28.24], [1.67, 3.32, 26.8], [2.34, 5.32, 25.32], [-3.0, 9.32, 25.38], [4.34, 4.66, 23.91], [-3.0, 9.32, 22.5], [2.34, 5.32, 22.4], [1.67, 3.32, 21.18]], "relaxed_positions_A": [[-1.67, 4.99, 7.28], [0.0, 6.66, 8.16], [-3.33, 4.99, 10.1], [-1.67, 6.66, 11.07], [-3.33, 3.33, 12.96], [-1.67, 5.0, 13.9], [-1.65, 3.33, 15.8], [-0.02, 5.02, 16.71], [3.36, 5.07, 19.41], [1.61, 6.66, 18.53], [-1.67, 8.33, 7.28], [0.0, 9.99, 8.16], [-3.33, 8.33, 10.1], [-1.67, 10.0, 11.07], [-3.33, 6.67, 12.96], [-1.67, 8.34, 13.9], [-1.67, 6.68, 15.81], [-0.02, 8.34, 16.67], [0.04, 11.64, 19.25], [1.68, 10.01, 18.45], [-5.0, 8.33, 7.28], [-3.33, 9.99, 8.16], [0.0, 1.66, 10.1], [1.67, 3.33, 11.07], [0.0, 0.0, 12.96], [1.67, 1.67, 13.9], [-4.96, 6.69, 15.81], [-3.31, 8.35, 16.73], [0.07, 8.36, 19.38], [1.7, 3.41, 18.53], [1.67, 4.99, 7.28], [3.34, 6.66, 8.16], [0.0, 4.99, 10.1], [1.67, 6.66, 11.07], [0.0, 3.33, 12.96], [1.67, 5.0, 13.9], [1.68, 3.35, 15.81], [3.34, 5.04, 16.67], [-3.4, 5.01, 19.39], [5.04, 6.71, 18.55], [1.67, 8.33, 7.28], [3.34, 9.99, 8.16], [0.0, 8.33, 10.1], [1.67, 10.0, 11.07], [0.0, 6.67, 12.96], [1.67, 8.34, 13.9], [1.64, 6.67, 15.8], [3.34, 8.33, 16.63], [-3.33, 8.47, 19.68], [-4.93, 6.73, 18.55], [1.67, 11.66, 7.28], [-3.33, 6.66, 8.16], [0.0, 11.66, 10.1], [-5.0, 6.66, 11.07], [0.0, 10.0, 12.96], [-5.0, 5.0, 13.9], [1.67, 10.01, 15.79], [-3.31, 5.01, 16.68], [0.06, 1.7, 19.55], [-1.68, 6.69, 18.64], [-1.67, 11.66, 7.28], [0.0, 13.33, 8.16], [3.34, 4.99, 10.1], [5.0, 6.66, 11.07], [3.33, 3.33, 12.96], [-1.67, 11.67, 13.9], [-1.67, 10.02, 15.8], [0.01, 11.69, 16.63], [-0.01, 4.96, 19.59], [-1.67, 10.04, 18.53], [5.0, 8.33, 7.28], [0.0, 3.33, 8.16], [3.34, 8.33, 10.1], [-1.67, 3.33, 11.07], [3.33, 6.67, 12.96], [-1.67, 1.67, 13.9], [5.03, 6.68, 15.8], [0.03, 1.67, 16.71], [3.33, 8.38, 19.26], [-1.65, 3.33, 18.53], [0.99, 1.28, 31.03], [-4.34, 5.28, 31.03], [-3.68, 7.28, 29.59], [-4.34, 5.28, 28.15], [0.99, 1.28, 28.15], [0.33, 12.62, 26.71], [0.99, 1.27, 25.34], [-4.35, 5.23, 25.22], [-3.66, 7.23, 23.88], [-4.3, 5.31, 21.99], [0.97, 1.18, 22.61], [0.14, 13.06, 20.81], [-1.68, 6.61, 31.03], [-0.34, 3.95, 31.03], [0.33, 5.95, 29.59], [-0.34, 3.95, 28.15], [-1.68, 6.61, 28.15], [-2.34, 4.61, 26.71], [-1.65, 6.61, 25.28], [-0.34, 3.97, 25.3], [0.36, 5.97, 23.81], [-0.24, 3.9, 22.44], [-1.66, 6.64, 22.43], [-1.9, 4.71, 20.86], [-0.34, 10.62, 31.03], [0.99, 7.95, 31.03], [1.66, 9.95, 29.59], [0.99, 7.95, 28.15], [-0.34, 10.62, 28.15], [-1.01, 8.62, 26.71], [-0.31, 10.61, 25.2], [1.01, 7.99, 25.19], [1.66, 9.96, 23.58], [0.99, 7.92, 21.98], [-0.45, 10.64, 22.25], [-1.42, 8.61, 20.87], [3.66, 9.28, 31.03], [4.99, 6.61, 31.03], [-1.01, 1.95, 29.59], [4.99, 6.61, 28.15], [3.66, 9.28, 28.15], [2.99, 7.28, 26.71], [3.61, 9.3, 25.22], [4.98, 6.6, 25.31], [-1.05, 1.96, 23.9], [4.97, 6.61, 22.46], [3.77, 9.27, 22.26], [3.18, 6.89, 20.78], [2.33, 5.28, 31.03], [-3.01, 9.28, 31.03], [4.33, 4.61, 29.59], [-3.01, 9.28, 28.15], [2.33, 5.28, 28.15], [1.66, 3.28, 26.71], [2.32, 5.29, 25.27], [-3.0, 9.27, 25.3], [4.31, 4.59, 23.84], [-3.17, 9.26, 22.44], [2.3, 5.19, 22.4], [1.52, 2.98, 21.0]], "largest_force_eV_per_A": 0.055}, "notes_on_the_results": {"warnings": ["The joined cell has rearranged, moving an atom of Nb in NbP by 2.0 Å, and another search could end elsewhere.", "Alone, the slab of NbP has rearranged, moving an atom of Nb by 2.0 Å, much as in the joined cell. Its bare levels are that slab's, and the work is measured against it.", "The new slab is one more start, and not a search of the face's reconstructions, and the second joined cell is one more placing. A lower joined cell would have a higher work, and could have another line-up and dipole. The comparison with measurements had each search's own bare slabs and joined cell, so it doesn't test a work that is found this way.", "The pairs of endings were ranked before this one was started again, and another could come first if it were too. The standard errors don't allow for that, or for a tie between endings."]}, "run_times": ["structure search with the learned potential PET-MAD and D3 (140 atoms): 213 s on 16 vCPUs (AMD EPYC).", "r²SCAN+rVV10 relaxation of a slab in our DFT code, 5 runs (60 to 140 atoms): 91 to 2,771 s each on 16 vCPUs (AMD EPYC, Intel Xeon).", "r²SCAN+rVV10 single point of a slab in our DFT code, 2 runs (140 atoms): 320 to 414 s each on 60 vCPUs (AMD EPYC).", "r²SCAN+rVV10 single point of a slab in our DFT code, 3 runs (60 to 80 atoms): 86 to 206 s each on 16 vCPUs (AMD EPYC, Intel Xeon).", "r²SCAN+rVV10 single point of a slab, with spin, in our DFT code, 2 runs (140 atoms): 312 to 671 s each on 32 vCPUs (AMD EPYC).", "r²SCAN+rVV10 single point of a slab in our DFT code, 2 runs (80 atoms): 39 to 52 s each on 16 vCPUs (AMD EPYC).", "r²SCAN+rVV10 single point of a slab, with spin, in our DFT code (60 atoms): 59 s on 16 vCPUs (AMD EPYC).", "r²SCAN+rVV10 relaxation of a slab in our DFT code (80 atoms): 122 s on 8 vCPUs (AMD EPYC).", "search of a film's placings with the learned potential PET-MAD and D3 (140 atoms): 134 s on 16 vCPUs (AMD EPYC).", "r²SCAN+rVV10 relaxation of a slab in our DFT code (140 atoms): 587 s on 32 vCPUs (AMD EPYC)."]}